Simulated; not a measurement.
{"formula": "Pr2SbO5F", "space_group": "P2_1/c", "property": "band gap under pressure", "method": {"name": "r²SCAN, from cells of slightly less and more volume with the shape and atoms relaxed, at 0 K", "program": "our DFT code", "known_error": "In our tests of r²SCAN on nine mostly stiff crystals without moments, the gap's dE/d ln V was on average 1.0 eV from the measured one and its dE/dP 7 meV per GPa, though a soft crystal's error per GPa can be many times that; none of those tests used our PAW files with 4f in the core."}, "notes": ["With 4f held in the core, the band edges are those of the other electrons, and the real crystal may have a 4f level between them.", "The slopes leave out spin–orbit coupling, which can change them.", "The remaining notes are on the crystal's structure and ground state.", "Pr is calculated as trivalent, with its 4f electrons held in the core, so their moment and levels are left out. Its PAW file is pslibrary's, regenerated with an added f projector that was set by agreement with VASP.", "Pr's filled 4f level can really lie above the anions' bands, and narrow the gap greatly.", "The gap in r²SCAN is usually too narrow, unless a real 4f level lies inside it.", "The ground state's values with spin–orbit coupling are our DFT code's without it, plus the changes that VASP finds in r²SCAN, since our DFT code can't add it with our PAW files that hold 4f electrons in the core."], "values": {"gap_slope_with_pressure_meV_per_GPa": 51.6, "gap_slope_with_log_volume_eV": -7.91, "least_direct_gap_slope_with_log_volume_eV": -7.31, "hydrostatic_bulk_modulus_GPa": 153}, "structure": {"cell": {"a": 7.041, "b": 6.637, "c": 11.98, "beta": 122.08}, "sites": [["Pr", "4e", 0.0302, 0.2194, 0.4116], ["Pr", "4e", 0.4106, 0.0909, 0.2856], ["Sb", "4e", 0.2891, 0.6465, 0.4278], ["O", "4e", 0.0126, 0.0688, 0.2129], ["O", "4e", 0.2295, 0.5479, 0.5622], ["O", "4e", 0.2719, 0.5809, 0.9793], ["O", "4e", 0.35, 0.7341, 0.292], ["O", "4e", 0.3772, 0.1504, 0.9264], ["F", "4e", 0.2206, 0.1163, 0.6441]], "relaxed_in": "r²SCAN", "starting_structure": "a calculated one from the Materials Project"}, "ground_state": {"method": "r²SCAN", "program": "our DFT code", "energy_above_hull_meV_per_atom": 0, "band_gap_eV": 4.56, "band_gap_with_spin_orbit_eV": 4.56, "magnetic_order_without_4f_moments": "none"}, "notes_on_the_results": {"notes": ["With 2% less and more volume (steps of 0.02 in ln V), and the shape and atoms relaxed, the pressure changes by +3.23 and −2.91 GPa, which is a bulk modulus of 153 GPa. Each 1% of volume changes a by 0.38%, b by 0.36% and c by 0.32%, and the angles too.", "The r²SCAN gap changes by +160 meV when squeezed and by −157 meV when stretched, so dE/d ln V is −7.91 eV and dE/dP is 51.6 meV per GPa.", "The least direct gap changes by +148 meV when squeezed and by −144 meV when stretched, so its dE/d ln V is −7.31 eV and its dE/dP is 47.6 meV per GPa.", "The remaining notes are on the crystal's structure and ground state.", "The crystal's relaxation began in space group P2_1 with 36 atoms in the primitive cell, and ended within 0.03 Å of the higher symmetry of space group P2_1/c."]}, "run_times": {"this_property": ["Our DFT code, r²SCAN relaxation in a fixed cell, 7 runs (36 atoms, 90 k-points): from 34 s (3 steps) to 3.9 min (6 steps) on 16 vCPUs, summing to 12 min.", "Our DFT code, r²SCAN single point with band energies, 3 runs (36 atoms, 24 k-points, bands at 39 k-points): 27 to 28 s each on 16 vCPUs (Intel Xeon), summing to 83 s.", "Together these used 3.6 vCPU-hours."]}}